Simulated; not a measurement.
{"formula": "InAl2Br8", "space_group": "C2/m", "property": "effective masses", "method": {"name": "r²SCAN+rVV10 without spin–orbit coupling or phonons, as the bare bands' conductivity masses, averaged over each edge's carriers at 300 K", "program": "The DFT code and BoltzTraP2 26.3.1"}, "notes": ["A carrier's mass is the harmonic mean over directions.", "The distance to the next band is the least at one k-point, among the states within 0.1 eV of the edge.", "Spin–orbit coupling on its heavy atoms can change the masses markedly.", "The moments are held in their order, which a real crystal may have lost at 300 K. Another order, even of nearly the same energy, can halve or double a heavy mass.", "The remaining notes are on the crystal's structure and ground state.", "r²SCAN+rVV10 can choose the wrong magnetic order, or give one to a crystal that really has none."], "caution": "Some of these results are doubtful; see the notes after them.", "values": {"electron_mass_mₑ": 5.4, "electron_masses_by_direction_mₑ": {"at 3° from the normal to the bc plane": 2.4, "along b": 12, "at 3° from c": 16}, "electron_density_of_states_mass_mₑ": 3.9, "effective_density_of_conduction_states_at_300_K_per_cm3": 2e+20, "distance_to_the_next_conduction_band_of_its_spin_eV": 2.62, "hole_mass_mₑ": 8.1, "hole_masses_by_direction_mₑ": {"along b": 5.0, "at 15° from a": 6.7, "at 15° from the normal to the ab plane": 44}, "hole_density_of_states_mass_mₑ": 11, "effective_density_of_valence_states_at_300_K_per_cm3": 8.6e+20, "distance_to_the_next_valence_band_of_its_spin_eV": 1.7}, "structure": {"cell": {"a": 13.689, "b": 8.071, "c": 6.524, "beta": 95.81}, "sites": [["In", "2a", 0, 0, 0], ["Al", "4i", 0.1852, 0, 0.634], ["Br", "4i", 0.1812, 0, 0.2759], ["Br", "4i", 0.3449, 0, 0.7641], ["Br", "8j", 0.0978, 0.2281, 0.7412]], "relaxed_in": "r²SCAN+rVV10", "starting_structure": "a calculated one from the Alexandria database"}, "ground_state": {"method": "r²SCAN+rVV10", "program": "dft", "energy_above_hull_meV_per_atom": 66, "magnetic_order": "antiferromagnetic"}, "notes_on_the_results": {"notes": ["The gap of these bands, 0.44 eV, is well under HSE06's, 0.91, so their edges may be other states than the real ones, or have other shapes.", "The magnetic cell is twice as large as the crystal's primitive cell. That folds the bands, so the next band can be the same one, brought from another wavevector.", "The remaining notes are on the crystal's structure and ground state.", "The crystal's relaxation moved far from the starting structure.", "In r²SCAN+rVV10, a gap as narrow as this crystal's is often half the real one, or less."], "on_the_method": {"known_error": "We have no test on magnets or on bands as narrow as its electrons' and holes', whose masses depend strongly on the functional, and whose real carriers often hop as small polarons."}}, "run_times": {"this_property": ["r²SCAN+rVV10 single point with band energies, 5 runs (22 atoms, 120 k-points, spin-polarised): from 26 s (bands at 24 k-points) to 2.5 min (bands at 320 k-points) on 16 vCPUs, summing to 6.7 min.", "BoltzTraP2, band interpolation and Boltzmann transport (22 atoms, 4 bands, 328 irreducible k-points): 2 s on 4 vCPUs (AMD EPYC).", "Together these used 1.8 vCPU-hours."]}}